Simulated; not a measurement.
{"formula": "Eu2GeO4(CO3)", "space_group": "P-1", "property": "relaxed structure and formation energy", "method": {"name": "r²SCAN", "program": "dft", "known_error": "On oxides and halides in our tests, it missed measured formation enthalpies by 0.07 eV per atom and volumes by 1% on average. Its competing phases and elements may have used any of our builds. Put on one zero, their energies agreed within 0.13 meV per atom in nine of ten, but about one magnetic run in fifty ended in another state."}, "notes": ["A learned potential took the relaxation's first steps, and DFT finished it. No distortion of lower symmetry was looked for, except any that an order of spins or orbitals brings, so the crystal may be unstable against one.", "The hull is built from a list of measured and predicted phases of these elements, in the same method. Most of those were relaxed by a learned potential and then loosely by DFT, which in a few left the potential's cell as it was.", "A label such as Eu1 counts that element's sites, in the structure's order.", "Our list of phases has no other structure of this formula, so none was compared.", "r²SCAN puts Eu's filled 4f levels too high, which narrows the gap of a compound of divalent Eu or closes it, and its volume can be 5% too small. It also binds trivalent Eu too weakly, by about 0.6 eV for each Eu atom beyond its usual error, in our test against measurement.", "Beside the open 4f shell of trivalent Ce, Eu or Yb, the gap in r²SCAN usually opens at the 4f levels, and was 4 to 8 times too narrow in our tests on five oxides.", "r²SCAN can choose the wrong magnetic order, or give one to a crystal that really has none."], "caution": "Some of these results are doubtful; see the notes after them.", "structure": {"cell": {"a": 6.675, "b": 6.78, "c": 6.877, "alpha": 97.43, "beta": 115.93, "gamma": 92.08}, "sites": [["Eu", "2i", 0.2431, 0.3277, 0.3163], ["Eu", "2i", 0.2522, 0.0873, 0.7996], ["Ge", "2i", 0.2379, 0.8401, 0.2577], ["C", "2i", 0.3027, 0.5918, 0.7709], ["O", "2i", 0.0317, 0.2514, 0.9431], ["O", "2i", 0.1602, 0.7185, 0.7571], ["O", "2i", 0.1628, 0.0251, 0.4168], ["O", "2i", 0.2302, 0.4102, 0.67], ["O", "2i", 0.3778, 0.6612, 0.4092], ["O", "2i", 0.3913, 0.9828, 0.1639], ["O", "2i", 0.4878, 0.3538, 0.1215]], "relaxed_in": "r²SCAN", "before_relaxation": {"source": "a guess, made by putting other elements into another crystal's structure, and relaxing or resizing it with learned potentials", "space_group": "P-1", "cell": {"a": 6.699, "b": 6.825, "c": 6.886, "alpha": 96.45, "beta": 116.35, "gamma": 92.51}, "sites": [["Eu", "2i", 0.2452, 0.3281, 0.3189], ["Eu", "2i", 0.2487, 0.0827, 0.8002], ["Ge", "2i", 0.2384, 0.8383, 0.2547], ["C", "2i", 0.3047, 0.5908, 0.7688], ["O", "2i", 0.0334, 0.2441, 0.9497], ["O", "2i", 0.1582, 0.7138, 0.7485], ["O", "2i", 0.1672, 0.0203, 0.4152], ["O", "2i", 0.2365, 0.4073, 0.6762], ["O", "2i", 0.3735, 0.6576, 0.4085], ["O", "2i", 0.3946, 0.973, 0.1584], ["O", "2i", 0.4858, 0.3511, 0.1255]]}}, "values": {"formation_energy_eV_per_atom": -2.433, "energy_above_hull_meV_per_atom": 0, "cohesive_energy_eV_per_atom": 5.68, "band_gap_eV": 0.26, "gap_is_direct": false, "least_direct_gap_eV": 0.3, "density_g_per_cm3": 6.02, "volume_Å3_per_atom": 12.55, "magnetic_order": "ferromagnetic", "kind_of_order_is_decided_in_this_method": true, "net_moment_μB_per_formula_unit": 12.0, "dimensions_of_bonding": 3, "is_polar": false, "nearest_neighbours_Å": {"C–O": 1.28, "Ge–O": 1.73, "Eu–O": 2.3}, "neighbours": {"Eu1 and Eu2": "8 O at 2.30 to 2.83 Å", "Ge": "4 O (1 at 1.73, 2 at 1.75 and 1 at 1.79 Å) [GeO₄ tetrahedron, angles 98 to 116°]", "C": "3 O (1 at 1.28 and 2 at 1.29 Å)", "O1 and O5": "1 Ge at 1.73 to 1.75 Å and 2 Eu at 2.30 to 2.40 Å", "O2, O4 and O7": "1 C at 1.28 to 1.29 Å and 2 Eu at 2.45 to 2.54 Å", "O3": "1 Ge at 1.79 Å and 3 Eu (1 at 2.36, 1 at 2.41 and 1 at 2.53 Å)", "O6": "1 Ge at 1.75 Å and 3 Eu (1 at 2.35, 1 at 2.47 and 1 at 2.83 Å)"}, "shortest_distances_of_other_pairs_Å": {"Eu–Ge": 3.18, "Eu–Eu": 3.62, "Ge–Ge": 3.93}, "lowest_mixture_of_other_formulas": [{"formula": "Eu2Ge2O7", "space_group": "Fd-3m", "share_of_atoms": 0.5, "formation_energy_eV_per_atom": -2.515, "structure_is_by_analogy": true}, {"formula": "Eu2(CO3)3", "space_group": "C2", "share_of_atoms": 0.318, "formation_energy_eV_per_atom": -2.18, "structure_is_by_analogy": true}, {"formula": "Eu2O2(CO3)", "space_group": "Cmcm", "share_of_atoms": 0.182, "formation_energy_eV_per_atom": -2.635, "structure_is_by_analogy": true}], "energy_above_that_mixture_meV_per_atom": -3}, "notes_on_the_results": {"notes": ["Through its 8 O, Eu1 shares a face with 1 Eu, edges with 3 Eu and 1 Ge, and corners with 1 Eu, 3 Ge and 3 C. Through its 8 O, Eu2 shares a face with 1 Eu, edges with 4 Eu and 1 Ge, and corners with 1 Eu, 3 Ge and 3 C. Through its 4 O, Ge shares edges with 2 Eu, and corners with 6 Eu. Through its 3 O, C shares corners with 6 Eu.", "The formation energy is relative to distorted bcc Eu (antiferromagnetic in r²SCAN), diamond Ge, graphite and O₂ molecules.", "The relaxed crystal is itself among the listed phases, one built by analogy with a form of Y₂SiCO₇.", "Its Eu has a moment of about 6 μB, which marks it as trivalent, or nearly so. The real trivalent ion has no moment in its ground state, since its orbital moment, which is left out here, cancels its spin. r²SCAN also puts its one empty majority-spin 4f level at or just above the Fermi level, which closes any real gap or makes it far too narrow.", "The band gap is indirect, from Γ to a point near k = (0.47, 0.32, −0.55). Both edges of the gap belong to the majority spin. The least direct gap within one spin lies at the zone-boundary point k = (0, 0, 0.5). Here k is in the reciprocal axes of the conventional cell."]}, "run_times": {"relaxation_and_ground_state": ["The learned potential PET-OMat, first guess at the structure, which DFT may not use (22 atoms): 14 s on 4 vCPUs (AMD EPYC).", "r²SCAN single point, 44 runs (spin-polarised): from 17 s (22 atoms, 72 k-points, light settings) to 2.9 min (22 atoms, 168 k-points) on 16 vCPUs, summing to 29 min.", "r²SCAN relaxation (22 atoms, 150 k-points, spin-polarised, 7 steps): 92 s on 16 vCPUs (Intel Xeon).", "r²SCAN single point with band energies, 2 runs (22 atoms, 168 k-points, spin-polarised): 67 s (bands at 45 k-points) and 68 s (bands at 260 k-points) on 16 vCPUs (Intel Xeon).", "Together these used 8.7 vCPU-hours."]}}